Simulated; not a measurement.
{"formula": "SnO", "space_group": "P4/nmm", "property": "a dopant's or impurity's charge states, levels and formation energy", "of": {"defect": "Pd on Sn's site"}, "series": ["Guests on Sn's site in SnO (P4/nmm)", "Pd on Sn's site in different crystals"], "results": {"r²SCAN+rVV10": {"method": {"name": "r²SCAN+rVV10 supercell at one k-point, searched from several starting structures in PBEsol, corrected for its size, and set against HSE06's band edges, with the energies of the states that are stable or nearly so from a larger supercell of 100 atoms at four k-points", "program": "VASP 6.6.1 for the supercells and the alignment of the band edges, and our DFT code for the host's permittivities, gap in HSE06 and competing phases, with our own scripts for the search, the relaxations and the size correction", "known_error": "As it's run here, against 33 measured levels of 4d and 5d metals on a site (21 in Si or Ge), this method was 0.18 eV off on average, or 14% of the gap (35% at worst), and mostly too high, where guessing mid-gap is 26% off. Any that it didn't find in the gap (5) count as at its edge. That passed our mark. For impurities of all sorts it missed our pass mark in Ge, since it lacked over a fifth of the levels and it often mistook the change from one guest to another: 29 levels were 24% of the gap off on average, and mostly too high. The tests of the method as it's run here weren't blind: the calculation, and our rules for which values count, were refined after results on those cases had been seen, though nothing was fitted to them. Formation energies were checked only for 8 interstitial 3d metals in Si, and were 0.43 eV (16%) from measured ones on average, and mostly too low.", "formation_energies": "They are VASP's, all shifted by under 0.01 eV, which is our DFT code's difference from it on single points at a charge of −2, each with its own elements. That is because VASP's PAW files here are lighter."}, "values": {"host_band_gap_in_HSE06_eV": 0.27, "stable_charges": [-1, -2], "further_charges_may_be_stable": true, "transition_levels": [{"charges": "-1/-2", "above_valence_band_eV": null, "below_conduction_band_eV": null}], "formation_energy_with_fermi_level_at_valence_band_top_eV": {"-1": null, "-2": 3.62, "-3": 4.82}, "formation_energy_with_fermi_level_in_mid_gap_eV": null, "growth_for_these_energies": {"favours_the_defect": "most", "chemical_potentials_from_elements_at_0_K_eV": {"Pd": -1.1, "Sn": 0.0}, "in_equilibrium_with": ["the phases into which the crystal would decompose, in its place", "elemental Sn", "solid PdSn₂ from the Materials Project"]}}, "bader_charges": {"method": "Bader's partition of r²SCAN+rVV10's density in our DFT code, on VASP's structures and spins, in units of e. They are usually much smaller than formal charges.", "by_the_cell's_charge": {"−2": {"guest": -0.31, "atom_that_it_replaces": 1.33, "nearest_neighbours": [{"element": "Sn", "count": 3, "mean_charge": 1.42, "in_the_perfect_crystal": 1.33}, {"element": "O", "count": 1, "mean_charge": -1.3, "in_the_perfect_crystal": -1.33}]}}}, "second_code": {"method": "Our DFT code repeated the stable states in r²SCAN+rVV10 as single points on VASP's structures and spins, with its own PAW files and its own energies of the elements. It then searched each for a lower electronic state, with the spin free and the atoms held. The structures, the band edges, any change in a larger supercell and any hydrogen-like estimate are taken from the first calculation, so those aren't checked.", "search_by_charge": {"−2": "It found no state more than 0.05 eV lower."}}}, "HSE06": {"method": {"name": "HSE06 supercell at one k-point, with the atoms relaxed from where r²SCAN+rVV10 left them after a search in PBEsol, and corrected for its size, with r²SCAN+rVV10's changes of energy in a larger supercell of 100 atoms at four k-points", "program": "Our DFT code, after the semilocal runs in VASP 6.6.1, with our own scripts for the search, the relaxations and the size correction", "known_error": "As it's run here, against 33 measured levels of 4d and 5d metals on a site (21 in Si or Ge), this method was 0.12 eV off on average, or 10% of the gap (32% at worst), and mostly too high, where guessing mid-gap is 26% off. Any that it didn't find in the gap (6) count as at its edge. That passed our mark. For impurities of all sorts it missed our pass mark in Ge, since it lacked over a fifth of the levels and it often mistook the change from one guest to another: 30 levels were 24% of the gap off on average, and mostly too high. The tests of the method as it's run here weren't blind: the calculation, and our rules for which values count, were refined after results on those cases had been seen, though nothing was fitted to them."}, "values": {"host_band_gap_eV": 0.33, "stable_charges": null, "transition_levels": [{"charges": "0/-1", "above_valence_band_eV": null, "below_conduction_band_eV": null}, {"charges": "-1/-2", "above_valence_band_eV": null, "below_conduction_band_eV": null}]}}, "DD-RSH-CAM": {"method": {"name": "DD-RSH-CAM supercell at one k-point, with the atoms relaxed from where r²SCAN+rVV10 left them after a search in PBEsol, and corrected for its size, with r²SCAN+rVV10's changes of energy in a larger supercell of 100 atoms at four k-points", "program": "Our DFT code, after the semilocal runs in VASP 6.6.1, with our own scripts for the search, the relaxations and the size correction", "known_error": "As it's run here, against 31 measured levels of 4d and 5d metals on a site (21 in Si or Ge), this method was 0.17 eV off on average, or 13% of the gap (32% at worst), and mostly too high, where guessing mid-gap is 25% off. Any that it didn't find in the gap (6) count as at its edge. That passed our mark. It gave no value for 2 more. For impurities of all sorts it missed our pass mark in Ge, since it lacked over a fifth of the levels and it often mistook the change from one guest to another: 30 levels were 23% of the gap off on average, and mostly too high. The tests of the method as it's run here weren't blind: the calculation, and our rules for which values count, were refined after results on those cases had been seen, though nothing was fitted to them."}, "values": {"host_band_gap_eV": 0.56, "stable_charges": [0, -2], "further_charges_may_be_stable": true, "transition_levels": [{"charges": "0/-2", "above_valence_band_eV": null, "below_conduction_band_eV": null}]}}}, "agreement": "The functionals r²SCAN+rVV10 and DD-RSH-CAM agree that this defect can turn negative (an acceptor level), but not on its charges: in r²SCAN+rVV10 it is stable at a charge of −1 and −2; in DD-RSH-CAM at 0 and −2. A level counts here however deep it is, and needn't dope the crystal. In r²SCAN+rVV10 a state at a disputed charge isn't counted, so that difference may not be real. Further charges may be stable in each. The defect has no settled list of charges in HSE06. No level has a value in two of them. Levels that aren't settled in r²SCAN+rVV10, HSE06 and DD-RSH-CAM are left out of this comparison, and may differ more. These results aren't independent: the hybrids start from r²SCAN+rVV10's structures and spins, or from each other's, and try no other charge, and r²SCAN+rVV10 takes HSE06's band edges.", "explaining_quantities": {"about": "These are for the first supercell, and the charges that came out stable, except those whose energy is only an estimate. Each functional relaxes from the last one's structure, and stops once it's predicted to gain under 8 meV more (16 in r²SCAN, after its first step), so distances may be a few hundredths of an Å off its own minimum, or still the last one's. One k-point can split bonds that should be equal, by as much as 6% for a soft centre in a narrow gap, and so a splitting of that size doesn't show a real distortion. A guest's move off its site may be false too. Orbitals are Kohn–Sham ones at the supercell's one k-point, which misses the band edges, and count from that functional's own valence-band top with no correction for the cell's charge, so they aren't transition levels. The nearest atoms needn't all be bonded.", "host_band_edges_on_r²SCAN+rVV10's_structure_with_the_mean_potentials_aligned": {"r²SCAN+rVV10": {"valence_band_top_eV": 0.0, "conduction_band_bottom_eV": 0.03}, "HSE06": {"valence_band_top_eV": -0.16, "conduction_band_bottom_eV": 0.11}}, "host_static_permittivity_in_r²SCAN_principal_values": [12.6, 22.2, 22.2], "r²SCAN+rVV10": {"moments_and_shares": "within VASP's atomic spheres", "nearest_atoms_of_the_replaced_atom_Å": {"O": [2.22, 2.22, 2.22, 2.22]}, "by_charge": {"-2": {"nearest_atoms_Å": {"O": [2.33], "Sn": [2.57, 2.58, 2.74]}, "guest_off_its_site_Å": 1.48, "largest_move_of_a_host_atom_Å": 0.39, "the_cell's_moment_μB": 0, "highest_filled_orbital": {"eV": -0.23, "percent_on_the_guest": 7}, "lowest_empty_orbital": {"eV": 1.06, "percent_on_the_guest": 10}}}}, "HSE06": {"moments_and_shares": "Hirshfeld's and Voronoi's, in our DFT code", "nearest_atoms_of_the_replaced_atom_Å": {"O": [2.21, 2.21, 2.21, 2.21]}, "by_charge": {"-2": {"is_settled": false, "nearest_atoms_Å": {"O": [2.37], "Sn": [2.56, 2.57, 2.73]}, "guest_off_its_site_Å": 1.52, "largest_move_of_a_host_atom_Å": 0.39, "the_cell's_moment_μB": 0, "highest_filled_orbital": {"eV": -0.26, "percent_on_the_guest": 5}, "lowest_empty_orbital": {"eV": 1.48, "percent_on_the_guest": 6}}}}, "DD-RSH-CAM": {"moments_and_shares": "Hirshfeld's and Voronoi's, in our DFT code", "nearest_atoms_of_the_replaced_atom_Å": {"O": [2.2, 2.2, 2.2, 2.2]}, "by_charge": {"-2": {"is_settled": false, "nearest_atoms_Å": {"O": [2.4], "Sn": [2.57, 2.58, 2.74]}, "guest_off_its_site_Å": 1.52, "largest_move_of_a_host_atom_Å": 0.37, "the_cell's_moment_μB": 0, "highest_filled_orbital": {"eV": -0.27, "percent_on_the_guest": 4}, "lowest_empty_orbital": {"eV": 1.69, "percent_on_the_guest": 6}}}}}, "structure": {"host": {"relaxed_in": "r²SCAN+rVV10", "relaxed_by": "our DFT code", "origin_choice": 2, "cell": {"a": 3.795, "c": 4.767}, "sites": [["Sn", "2c", 0.25, 0.25, 0.2403], ["O", "2a", 0.75, 0.25, 0]], "starting_structure": "a measured one from the Crystallography Open Database"}, "defect_in_r²SCAN+rVV10": {"supercell_vectors_Å": [[7.589, -3.795, 4.767], [3.795, 7.589, -4.767], [-3.795, 7.589, 4.767]], "the_16_nearest_atoms_from_the_guest_by_charge_Å": {"-2": [["O", 0.87, -0.01, -2.16], ["Sn", 0.56, -1.73, 1.83], ["Sn", 0.53, 1.75, 1.82], ["Sn", 2.61, -0.01, -0.84], ["O", -1.18, 1.99, -2.04], ["O", -1.25, -2.02, -2.04], ["O", 0.59, 0.04, 3.22], ["Sn", 0.6, -1.89, -3.1], ["Sn", 0.63, 1.87, -3.11], ["O", -1.29, -1.85, 3.0], ["O", -1.31, 1.87, 2.99], ["O", 2.6, -1.97, -1.94], ["O", 2.63, 1.94, -1.95], ["O", -3.33, 0.03, -1.97], ["Sn", -1.2, 3.69, -0.79], ["Sn", -1.25, -3.7, -0.78]]}}}, "notes": {"on all the methods": ["Charges from +2 to −4 were calculated, in a supercell of 48 atoms whose images lie 9.7 Å apart. There, at one mean-value k-point, away from Γ, VASP relaxed 56 defect structures with PBEsol, and then, with r²SCAN+rVV10, the best at each charge that the defect held. A relaxation stops, often at its first step in the second functional, once it is predicted to gain under 4 meV more in the first or 8 meV in the second (16 after its first step), and that gain is counted. One that runs out of steps may have up to 50 meV left. The size correction (after Kumagai and Oba) uses a static permittivity of 13 to 22 by axis. That permittivity may not be converged. Of the structures in PBEsol, 24 began from random distortions, at charges of −1 and −2, and nine of these came to no usable end. Where PBEsol left other forms near the best there, the lowest few were relaxed in r²SCAN+rVV10 too. Last, eight in PBEsol began from the best structure of a nearby charge. That stage, with its finds carried to nearby charges, lowered the first supercell's own state by 0.12 eV at −2 and 0.07 eV at −4. Since the first supercell's size can decide between close structures, two more of them, at a charge of −2, were relaxed in r²SCAN+rVV10 in a larger one too. No clearly lower state came of that.", "An electron that might trap itself beside it wasn't sought.", "Only the nearest neighbours are listed, so longer bonds may be left out.", "Every value leaves out spin–orbit coupling.", "The host was relaxed with its symmetry kept. On a coarser k-mesh that both codes took, VASP's gap with the supercell's PAW files differs from our DFT code's in HSE06 by +0.017 eV (+6.2%), and in DD-RSH-CAM by +0.030 eV (+8.4%).", "DD-RSH-CAM's share of exact exchange comes from the electronic permittivity in r²SCAN, and wasn't made self-consistent. Fitted to the screening in the random-phase approximation on r²SCAN's bands, its inverse range is 1.30 Å⁻¹.", "The search can still miss a lower structure. In 91 settled defects of a random sample, twelve further random starting structures at each charge that they held lowered the least energy at some Fermi level by over 0.1 eV in 11, in r²SCAN's first supercell. The median of those falls was 0.4 eV (17% of the gap), and the largest 1.9 eV. Counting unstable charges too, 27 of 424 states fell by over 0.1 eV. This record's values include no such further random structures.", "At a charge of −2 and −4, the stage with random starts replaced the search's earlier state, for a gain of under 0.5 eV. That earlier state may not have gone on to any larger supercell or hybrid, where it could be the lower. ", "To scale any error here, 0.1 eV is 37% of this crystal's gap in HSE06. The tests and other runs of ours that the methods' notes cite mostly used earlier builds of the programs."], "on r²SCAN+rVV10": ["Aligned by the mean electrostatic potential, HSE06's valence-band top lies 0.16 eV below r²SCAN+rVV10's, and its conduction-band bottom 0.08 eV above r²SCAN+rVV10's, whose gap is 0.03 eV with the supercell's settings. Since its bands meet or nearly do, r²SCAN+rVV10's edges needn't be the same states as HSE06's, so whatever rests on them is rough. Unless it is said below, a deep level stays put while those edges move, so its depth changes by that edge's shift.", "With r²SCAN+rVV10, VASP also relaxed the states that are stable or nearly so in a larger supercell, of 100 atoms whose images lie 12.3 Å apart, and corrected them likewise. That changed their energies by +0.11 eV at −2. In that cell they and the perfect crystal were last relaxed with four k-points in place of one, which by itself changed their energies by up to 0.01 eV. The results include those changes, while the structures are the first cell's. Any other charge takes the change of the nearest one that was repeated. Counting from the valence-band top, the first cell alone gave (0/−1) not settled; (−1/−2) not settled. A still larger cell might move the formation energy by up to as much again, either way.", "The level (−1/−2) isn't settled: at a charge of −1, its hole might trap itself in so polar a crystal, and no distortion that would trap it was calculated. It isn't known whether the defect can turn positive.", "At a charge of −2, it has 1 O at 2.33 Å and 3 Sn at 2.57 to 2.74 Å, where Sn had 4 O at 2.22 Å (of which 3 O are now 3.09 to 3.86 Å away), and lies 1.5 Å off the site.", "These energies put the crystal 40 meV per atom above its competing phases of other formulas, so it is taken as level with them, which narrows the chemical potentials' range or fixes them.", "Where Pd has a partly filled d or f shell, its levels are less sure, since r²SCAN misplaces such a shell.", "These further numbers aren't settled. A state at a charge of 0 isn't counted, since some of the charge is in a band. If it is counted, then by r²SCAN+rVV10's own states, at 0, −1, −2, −3 and −4, (−1/−2) lies 0.35 eV inside the valence band, and the metastable (0/−1) lies 0.01 eV above the valence-band top. A carrier in a wide orbital is counted from its band edge there, and moves with it from r²SCAN to HSE06. The energy of so spread a hole depends on the cell. At its one k-point, the perfect crystal's highest filled level lies 0.22 eV below the valence-band top.", "Whether a charge more positive than −1 is stable isn't known, since that turns on an energy that this method can't give.", "These numbers aren't settled, and are only for information. With the Fermi level at the valence-band top, the formation energy came out at 3.25 eV or less at a charge of 0 and 3.37 eV or less at −1. A bound isn't a run's energy, but that of the next charge with a weakly bound carrier added. In mid-gap the formation energy came out at 3.23 eV or less.", "With the Fermi level at the valence-band top, the formation energy is 5.51 eV at a charge of −4. By these runs that charge is never stable, and in a larger cell the defect may not keep it.", "O₂ is taken as no richer than at 1000 K and 1 bar, and all else is at 0 K.", "The chemical potentials rest on energies at 0 K in r²SCAN+rVV10, by our DFT code, of the elements, the host and any competing phases, each relaxed within its symmetry and searched for lower magnetic states in small cells. Those phases were picked from lists of known and predicted crystals by earlier calculations and learned potentials' estimates, so one may have been missed. Unmeasured cells that seem to be only the host with a little of the guest weren't counted."], "on HSE06": ["Our DFT code then relaxed the perfect cell and four of the defect's structures in HSE06, on the same lattice but without dispersion forces. The perfect cell's atoms moved by up to 0.02 Å, which gained 0.05 eV, and the defect's structures were given the same moves beforehand. The valence-band top and the gap of 0.33 eV are HSE06's by our DFT code for the crystal's own cell, whose atoms were relaxed likewise, but on a k-mesh and with its symmetry kept. That widened the gap by 0.06 eV.", "At each structure's end our DFT code searched for a lower electronic state, with the net spin free. The atoms were held in that search, so it can miss a state that is lower only once they have moved. For the states that count it found none more than 0.03 eV lower.", "With r²SCAN+rVV10, VASP also relaxed the states that are stable or nearly so in a larger supercell, of 100 atoms whose images lie 12.3 Å apart, and corrected them likewise. That changed their energies by +0.11 eV at −2. In that cell they and the perfect crystal were last relaxed with four k-points in place of one, which by itself changed their energies by up to 0.01 eV. HSE06 wasn't run in that cell, and its energies at those charges are given the same changes. Any other charge takes the change of the nearest one that was repeated.", "As the Fermi level rises through the gap, the defect's charge seems to go from 0 to −1, then −2. (0/−1) isn't settled: at a charge of 0, a further hole may well be held like the one before it, but this method can't show by how much. (−1/−2) isn't settled: at a charge of −1, its hole might trap itself in so polar a crystal, and no distortion that would trap it was calculated. It isn't known whether the defect can turn positive.", "Counting from the valence-band top, the study from r²SCAN+rVV10's energies, in HSE06's gap of 0.27 eV on r²SCAN's structure, has (0/−1) not settled; (−1/−2) not settled. Not all of that study's levels are settled.", "At a charge of −2, it has 1 O at 2.37 Å and 3 Sn at 2.56 to 2.73 Å, where Sn had 4 O at 2.21 Å (of which 3 O are now 3.14 to 3.93 Å away), and lies 1.5 Å off the site.", "The defect's own relaxation in HSE06 gained 0.02 eV at −1, 0.03 eV at −2, 0.02 eV at −3 and 0.05 eV at −4.", "Where Pd has a partly filled d or f shell, its levels are less sure, since its starting structures and spins come from semilocal functionals, and a hybrid too can misplace such a shell.", "These further numbers aren't settled. By HSE06's own states, at −1, −2, −3 and −4, (−1/−2) lies 0.30 eV inside the valence band."], "on DD-RSH-CAM": ["Our DFT code then relaxed the perfect cell and four of the defect's structures in DD-RSH-CAM, on the same lattice but without dispersion forces. The perfect cell's atoms moved by up to 0.03 Å, which gained 0.26 eV, and the defect's structures were given the same moves beforehand. The valence-band top and the gap of 0.56 eV are DD-RSH-CAM's by our DFT code for the crystal's own cell, whose atoms were relaxed likewise, but on a k-mesh and with its symmetry kept. That widened the gap by 0.20 eV. DD-RSH-CAM's share of exact exchange falls from 100% at short range to 13% at long range, which is the inverse of the crystal's electronic permittivity, and is half way between at 0.4 Å.", "At each structure's end our DFT code searched for a lower electronic state, with the net spin free. The atoms were held in that search, so it can miss a state that is lower only once they have moved. For the states that count it found none more than 0.03 eV lower.", "With r²SCAN+rVV10, VASP also relaxed the states that are stable or nearly so in a larger supercell, of 100 atoms whose images lie 12.3 Å apart, and corrected them likewise. That changed their energies by +0.11 eV at −2. In that cell they and the perfect crystal were last relaxed with four k-points in place of one, which by itself changed their energies by up to 0.01 eV. DD-RSH-CAM wasn't run in that cell, and its energies at those charges are given the same changes. Any other charge takes the change of the nearest one that was repeated.", "As the Fermi level rises through the gap, the defect's charge goes from 0 to −2. (0/−2) isn't settled: at a charge of 0, a further hole may well be held like the one before it, but this method can't show by how much. It isn't known whether the defect can turn positive.", "Counting from the valence-band top, the study from r²SCAN+rVV10's energies, in HSE06's gap of 0.3 eV, has (0/−1) not settled; (−1/−2) not settled. Not all of that study's levels are settled.", "At a charge of −1, with one unpaired electron and 82% of the atoms' spin on one Pd, it has 4 O at 2.25 Å, where Sn had 4 O at 2.20 Å, and lies 0.3 Å off the site. At a charge of −2, it has 1 O at 2.40 Å and 3 Sn at 2.57 to 2.74 Å, where Sn had 4 O at 2.20 Å (of which 3 O are now 3.16 to 3.93 Å away), and lies 1.5 Å off the site.", "The defect's own relaxation in DD-RSH-CAM gained 0.05 eV at −1, 0.07 eV at −2, 0.07 eV at −3 and 0.13 eV at −4.", "Where Pd has a partly filled d or f shell, its levels are less sure, since its starting structures and spins come from semilocal functionals, and a hybrid too can misplace such a shell.", "In our tests on oxides of Zn, Cd or main-group metals, DD-RSH-CAM's gap was usually wider than the measured one, in nine of them by 0.7 eV on average. So this gap may be too wide, and levels may lie nearer one edge or both than is given."]}, "run_times": ["HSE06 single point, with a search for lower states, in our DFT code (48 atoms): 163 s on 8 vCPUs (AMD EPYC).", "HSE06 relaxation, with a search for lower states, in our DFT code, 5 runs (48 atoms): 127 to 2,099 s each on 8 vCPUs (AMD EPYC, Intel Xeon).", "HSE06 band edges of the host in our DFT code (4 atoms): 5 s on 16 vCPUs (AMD EPYC).", "HSE06 relaxation of the host's own cell in our DFT code (4 atoms): 30 s on 8 vCPUs (Intel Xeon).", "HSE06 band edges of the host in our DFT code (4 atoms): 15 s on 8 vCPUs (AMD EPYC).", "DD-RSH-CAM single point, with a search for lower states, in our DFT code (48 atoms): 249 s on 8 vCPUs (AMD EPYC).", "DD-RSH-CAM relaxation, with a search for lower states, in our DFT code, 5 runs (48 atoms): 233 to 1,693 s each on 8 vCPUs (AMD EPYC, Intel Xeon).", "DD-RSH-CAM band edges of the host in our DFT code (4 atoms): 12 s on 16 vCPUs (AMD EPYC).", "DD-RSH-CAM relaxation of the host's own cell in our DFT code (4 atoms): 20 s on 8 vCPUs (AMD EPYC).", "DD-RSH-CAM band edges of the host in our DFT code (4 atoms): 45 s on 8 vCPUs (Intel Xeon).", "HSE06 single point of a reference in our DFT code, 2 runs (1 to 2 atoms): 21 to 22 s each on 8 vCPUs (AMD EPYC).", "r²SCAN+rVV10 single point, with a search for lower states, in our DFT code, 2 runs (48 atoms): 29 to 31 s each on 8 vCPUs (AMD EPYC).", "r²SCAN+rVV10 single point of a reference in our DFT code, 2 runs (1 to 2 atoms): 4 to 6 s each on 8 vCPUs (Intel Xeon)."]}